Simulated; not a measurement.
{"formula": "AgInTe2", "space_group": "P-4m2", "property": "spin–orbit splittings at the band edges", "method": {"name": "r²SCAN with spin–orbit coupling", "program": "dft", "known_error": "In our tests on 11 semiconductors with no atom heavier than tellurium, r²SCAN's split-off energies were typically 5% under the measured ones (in Carrier and Wei, arXiv:cond-mat/0403409), while its gaps are usually too narrow, and its spin splittings have had only one test against measurement (Sakano et al., arXiv:1205.3005)."}, "notes": ["The bands, and so the gap, were made self-consistent with spin–orbit coupling, with no atom moved.", "The remaining notes are on the crystal's structure and ground state.", "The ground state's two gaps alone don't show whether spin–orbit coupling has inverted the bands.", "r²SCAN+rVV10 puts Cu's and Ag's filled d levels too high, so such a compound's gap is typically 0.6 to 1.1 eV too narrow, and can close.", "With spin–orbit coupling a gap in r²SCAN+rVV10 is usually too narrow, unless the bands are inverted, so it needn't be nearer the real one than the gap without."], "caution": "Some of these results are doubtful; see the notes after them.", "structure": {"cell": {"a": 4.518, "c": 6.544}, "sites": [["Ag", "1a", 0, 0, 0], ["In", "1c", 0.5, 0.5, 0.5], ["Te", "2g", 0, 0.5, 0.2431]], "relaxed_in": "r²SCAN+rVV10", "starting_structure": "a calculated one from the Alexandria database"}, "values": {"r²SCAN_gap_without_the_coupling_eV": 0.29, "r²SCAN_gap_with_the_coupling_eV": 0.1, "valence_top_at": "Γ", "conduction_bottom_at": "Γ", "valence_spin_splitting_meV": 8, "valence_spin_splitting_coefficient_α_eV_Å": 0.77, "conduction_spin_splitting_meV": 0, "conduction_spin_splitting_coefficient_α_eV_Å": 0.43}, "measured": ["Measured on AgInTe2 (I-42d): band gap 0.96 eV.", "Measured on AgInTe2 (I-42d): band gap 1.04 eV.", "Measured on AgInTe2 (I-42d): band gap 0.99 eV (300 K, indirect, absorption)."], "ground_state": {"method": "r²SCAN+rVV10", "program": "dft", "energy_above_hull_meV_per_atom": 10, "magnetic_order": "none"}, "notes_on_the_results": {"notes": ["In so narrow a gap the coupling may have inverted the bands, which this calculation doesn't check.", "r²SCAN's gap with the coupling, 0.10 eV, is well under HSE06's with spin–orbit coupling, 0.45, which can make the spin splittings many times too large.", "Without the coupling, the valence edge at Γ has three levels within 207 meV. With it, the second pair of levels there lies 99 meV lower than the first, and the third 697 meV lower. The closest fit to one threefold level has a split-off energy of 622 meV. That doesn't count as a value, since the coupling may have carried them past the other edge.", "Without the coupling, the conduction edge isn't a threefold level that lies clear of the other bands, so it gets no split-off energy.", "Spins at the valence edge: the band's two branches lie 7.7 meV apart. The edge lies 0.005 Å⁻¹ from Γ, where time reversal makes them meet, and under 1 meV higher than the band there. Near Γ they part by 2αk, with a linear coefficient α of 0.77 eV Å across [0 0 1] and next to nothing along it. The two branches carry next to no spin.", "Spins at the conduction edge: the band's two branches lie within 1 meV of each other. Near Γ they part by 2αk, with a linear coefficient α of 0.43 eV Å across [0 0 1] and next to nothing along it. The spins turn the opposite way to k as k goes round the point, in Dresselhaus's pattern. Their component along any one axis makes up at most 50% of their squared length, with each direction of k weighted by its splitting squared. By the same measure, Rashba's pattern makes up 0%.", "The remaining notes are on the crystal's structure and ground state.", "The crystal lies 10 meV per atom above another structure of this formula, a measured one (COD 1509412) in space group I-42d."]}, "run_times": {"this_property": ["r²SCAN single point, 2 runs (4 atoms): 6 s (64 k-points) and 8 s (256 k-points) on 4 vCPUs (AMD EPYC).", "r²SCAN single point with band energies, 3 runs (4 atoms, 245 k-points): from 7 s (bands at 13 k-points) to 16 s (bands at 108 k-points) on 4 vCPUs (Intel Xeon), summing to 31 s.", "r²SCAN+SOC single point with band energies (4 atoms, 100 k-points, with a search for the band edges over many further k-points): 11 s on 16 vCPUs (AMD EPYC).", "Together these used 5.9 vCPU-minutes."]}}